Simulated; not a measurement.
{"step": "CH2C* → CHC* + H*", "face": "Ir(111)", "about": "Part of a network of reactions for the thermal atomic layer deposition of Ir on itself. The slab was cut from the crystal at rev-vdW-DF2's lattice (a = 3.859 Å), and is 11.1 Å thick, with its lowest 67% of atoms held. In rev-vdW-DF2's tests of this slab with Cl, CO and an adatom, a finer k-mesh than the energies' moved an energy of adsorption by up to 0.02 eV (1.0%), a wider cell (where the site was the same) by 0.05 eV (2.3%), and more held layers by 0.06 eV (2.9%), where the percentages are of those energies' mean size.", "method": "Plane-wave PAW DFT in our DFT code. rev-vdW-DF2 made the structures and vibrations, from starts that learned potentials proposed, and r²SCAN+rVV10, optB88-vdW and RPBE are single points on those structures. optB88-vdW is close kin to rev-vdW-DF2, so their agreement shows little, and RPBE has no dispersion, so it binds large fragments too weakly. A star marks what is adsorbed. Each fragment is alone in its cell on a clean face, where a film that grows is crowded and rough. Energies are electronic, with no zero-point energy unless they say so. The slab is Ir96, with its lowest 64 atoms held, in a cell of 1.03 nm² by 27.5 Å, with a dipole correction. Its k-mesh is 2×2 shifted for structures and 3×3 shifted for energies, which are extrapolated from a Gaussian smearing of 0.2 eV. Each energy had a search for lower electronic states. rev-vdW-DF2's also tested for a magnet, and the other methods have spin only where it found one. Wavenumbers are with the slab held still, so by the reduced mass the stretch of a bond to one of its atoms is too low, by up to about half where that atom is much the lighter. Reactants and products are each at their lowest found, and apart, from runs that aren't among those timed here. Atoms count as bonded within 1.22 times the sum of their covalent radii plus 0.1 Å, and hollows of different stacking aren't told apart.", "search": "The learned potential PET-MAD began 18 scans and 40 guesses with the bonds half made, and refined the lowest, which it also tried at 24 other places. DFT tried 2 of the lowest paths, and a lower one may exist. Moves between sites and conformers are taken to be faster than the step. One calculator jumped between all these structures, which is the likely cause of any warning on its trajectory's energy.", "known_errors": ["Against 15 barriers of small molecules on Ru, Rh, Ir and NiAl, derived from measurements (three are those of functionals that match molecular beams, one of them RPBE), the mean absolute error was 0.41 eV (46% of the mean size) in rev-vdW-DF2, 0.50 (55%) in r²SCAN+rVV10, 0.35 (39%) in optB88-vdW and 0.16 (18%) in RPBE. On average rev-vdW-DF2 put the 7 from the gas 0.56 eV (77%) too low, the 5 splittings on the surface 0.29 eV (31%) too low and the 3 recombinations 0.28 eV (22%) too high. In rev-vdW-DF2, 29 differences between them of over 0.2 eV (0.87 on average) were 58% off, and 86% had the right sign. So rev-vdW-DF2 missed our pass mark (0.2 eV and 25%, with differences under 50% off and 85% right in sign). RPBE met it. Trends between faces are barely tested. No measured case had a halogen, a precursor or a large ligand, or was on Mo or a silicide.", "A random 162 steps were searched again on PET-MAD alone, about three times as hard and from another seed. In rev-vdW-DF2 its top was over 0.1 eV lower (about 14% of a typical barrier) in 24, and that much higher in 11. Only 10 of the lower ones were converged saddles that lead to the products, and those were at most 0.5 eV lower.", "As a test of the program alone, VASP made r²SCAN+rVV10 single points on the same structures for 1099 steps of smaller fragments without spin. Its barriers differed from our DFT code's by a mean 0.004 eV (0.6% of their mean size), and by at most 0.03."], "outcome": "The top is a saddle that was converged on DFT's forces, with a negative curvature along its mode. DFT relaxations from its two sides gave the structures before and after it. Those could stop at 0.05 eV/Å, so either may be a shelf and no true minimum.", "top_above_the_reactants_eV": {"rev-vdW-DF2": 1.44, "r²SCAN+rVV10": 1.46, "optB88-vdW": 1.5, "RPBE": 1.55, "range": "0.11 eV, 7% of their mean size (0.06 eV without RPBE)"}, "reaction_energy_eV": {"rev-vdW-DF2": 0.66, "r²SCAN+rVV10": 0.58, "optB88-vdW": 0.72, "RPBE": 0.75, "range": "0.17 eV, 25% of their mean size (0.14 eV without RPBE)", "signs": "agree"}, "rates": {"about": "By transition-state theory, at kT/h over the highest in free energy of the top and the two sides, with no tunnelling, diffusion or count of equivalent paths. Where two fragments meet, a constant is per site, and is to be multiplied by both coverages. The adsorbate's atoms vibrate harmonically on a rigid slab, with imaginary modes and those under 50 cm⁻¹ raised to that, which understates the entropy of what is loosely bound.", "°C": [200, 300, 400], "forward": {"rev-vdW-DF2_zero_point_change_to_the_top_eV": -0.2, "rev-vdW-DF2_prefactor_over_the_top_at_300_°C_per_s": "1.3e+13", "log10_rate_constant_per_s": {"rev-vdW-DF2": [-0.1, 2.3, 4.0], "r²SCAN+rVV10": [-0.4, 2.0, 3.8], "optB88-vdW": [-0.8, 1.7, 3.5], "RPBE": [-1.3, 1.3, 3.1], "range": [1.2, 1.0, 0.9], "range_without_RPBE": [0.7, 0.6, 0.5]}}, "backward": {"rev-vdW-DF2_zero_point_change_to_the_top_eV": -0.05, "rev-vdW-DF2_prefactor_over_the_top_at_300_°C_per_s": "5.0e+12", "log10_rate_constant_per_s": {"rev-vdW-DF2": [5.0, 6.4, 7.3], "r²SCAN+rVV10": [3.8, 5.4, 6.5], "optB88-vdW": [4.9, 6.3, 7.3], "RPBE": [4.7, 6.1, 7.1], "range": [1.2, 1.0, 0.8], "range_without_RPBE": [1.2, 1.0, 0.8]}}}, "in_rev-vdW-DF2": {"apart": {"CH2C*": "C to 3 Ir; C to 1 Ir", "CHC*": "C to 3 Ir; C to 2 Ir", "H*": "H to 1 Ir"}, "along_the_path": {"before": {"eV_against_the_top_on_the_structures_mesh": -1.46, "parting_C2–H3_Å": 1.09, "bonded": "C to 3 Ir; C to 1 Ir"}, "top": {"eV_against_the_top_on_the_structures_mesh": 0.0, "parting_C2–H3_Å": 1.6, "bonded": "C to 3 Ir; C to 1 Ir; H to 1 Ir"}, "after": {"eV_against_the_top_on_the_structures_mesh": -0.72, "parting_C2–H3_Å": 3.82, "bonded": "C to 3 Ir; C to 2 Ir; H to 1 Ir"}}, "at_the_top": {"bonds_to_the_slab_Å": {"C1–Ir(s)": [2.0, 2.02, 2.16], "C2–Ir(s)": [2.03], "H3–Ir(s)": [1.72]}, "own_bonds_Å": {"C1–C2": 1.39, "C2–H4": 1.09}, "bader_charge_e": -0.4, "bader_charges_e": {"C1": -0.34, "C2": -0.16, "H3": -0.03, "H4": 0.14}, "work_function_eV": {"clean": 5.75, "with_it": 5.29}, "d_band_centre_of_the_bonded_atoms_when_clean_eV": -2.13, "largest_move_of_a_slab_atom_Å": 0.13, "wavenumbers_cm-1": "1003i 200 286 417 485 509 618 733 916 1210 1496 3102", "structure_Å": "C1 0.00 0.00 1.30; C2 -0.45 1.17 1.92; H3 -2.02 1.43 1.69; H4 -0.42 1.58 2.92; Ir(s) -1.34 -0.77 0.03; Ir(s) 0.13 1.77 0.06; Ir(s) 1.49 -0.71 0.13; Ir(s) -2.64 1.67 0.10"}}, "run_times": ["a search for a fragment's poses with the learned potential PET-MAD (100 atoms): 146 s on 16 vCPUs (AMD EPYC).", "a search for a step's saddles with the learned potential PET-MAD (100 atoms): 437 s on 16 vCPUs (AMD EPYC).", "rev-vdW-DF2 search for a saddle and its ends in our DFT code, with the learned potential PET-MAD choosing the steps (100 atoms): 767 s on 16 vCPUs (AMD EPYC).", "rev-vdW-DF2 relaxation of a slab in our DFT code (96 atoms): 58 s on 16 vCPUs (AMD EPYC).", "rev-vdW-DF2 single point on a slab in our DFT code, with a search for lower electronic states, 3 runs (96 to 100 atoms): 30 to 457 s each on 16 vCPUs (AMD EPYC).", "r²SCAN+rVV10 single point on a slab in our DFT code, with a search for lower electronic states, 2 runs (96 to 100 atoms): 200 to 206 s each on 16 vCPUs (AMD EPYC).", "optB88-vdW single point on a slab in our DFT code, with a search for lower electronic states, 2 runs (96 to 100 atoms): 52 to 66 s each on 16 vCPUs (AMD EPYC).", "RPBE single point on a slab in our DFT code, with a search for lower electronic states, 2 runs (96 to 100 atoms): 39 to 47 s each on 16 vCPUs (AMD EPYC).", "rev-vdW-DF2 force constants of an adsorbate by finite differences in our DFT code (100 atoms): 487 s on 16 vCPUs (AMD EPYC)."]}